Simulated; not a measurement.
{"formula": "FeRh2Pt", "space_group": "I-4m2", "property": "electric field gradients and quadrupole couplings", "method": {"name": "r²SCAN", "program": "dft", "known_error": "These runs use the DFT code's usual PAW data, as the ground state did."}, "notes": ["The gradients are for atoms at rest. Vzz is the tensor's principal value of largest size. A site's number counts its element's sites in the structure's order.", "Spin–orbit coupling is left out, which can move the gradients at and beside Pt. In our tests it moved some heavy elements' by next to nothing, and Bi's in Bi₂Se₃ by over half.", "We haven't compared a gradient at Pt with measurement, so the known error doesn't cover it.", "The gradients are those of the magnetic state, whose order, uneven filling of the orbitals or slight distortion can give a site a gradient or an asymmetry that the structure's symmetry forbids. Where it makes a site's atoms differ, the largest is given.", "The remaining notes are on the crystal's structure and ground state.", "r²SCAN puts the magnetic metals Cr, Fe and Co too low in energy beside many of their compounds, so one that has been made can seem unstable, most of all where that element is among its competing phases.", "r²SCAN can give a metal moments that are too large, or that the real one lacks, and can choose the wrong order."], "caution": "Some of these results are doubtful; see the notes after them.", "structure": {"cell": {"a": 3.816, "c": 7.627}, "sites": [["Fe", "2a", 0, 0, 0], ["Rh", "2b", 0, 0, 0.5], ["Rh", "2c", 0, 0.5, 0.25], ["Pt", "2d", 0, 0.5, 0.75]], "relaxed_in": "r²SCAN", "starting_structure": "a calculated one from the Alexandria database"}, "values": {"sites": {"Fe": {"Vzz_1e21_V_per_m2": -2.05, "asymmetry": 0.0}, "Rh1": {"Vzz_1e21_V_per_m2": -1.25, "asymmetry": 0.0}, "Rh2": {"Vzz_1e21_V_per_m2": 0.57, "asymmetry": 0.0}, "Pt": {"Vzz_1e21_V_per_m2": 1.54, "asymmetry": 0.0, "Vzz_axis": "along c"}}}, "ground_state": {"method": "r²SCAN", "program": "dft", "energy_above_hull_meV_per_atom": 40, "magnetic_order": "ferromagnetic"}, "notes_on_the_results": {"notes": ["By Löwdin's projections in the DFT code, Pt's d orbitals hold 8.92 electrons, and dxy + dx²−y² − (dxz + dyz)/2 − dz² is −0.03, with z along the axis of Vzz. These counts move charge from anions to cations, so they compare only between sites with like neighbours, and to about 0.03 electron. A positive imbalance makes Vzz more positive, but uneven p orbitals, which aren't counted, often outweigh it.", "The gradient at Pt is what is left of large parts that cancel.", "At Fe, Rh1 and Rh2, a coarser mesh of k-points may change the gradient by up to a quarter, or by 0.04 × 10²¹ V/m² where it is small.", "The remaining notes are on the crystal's structure and ground state.", "The crystal lies 40 meV per atom above another structure of this formula, one from OQMD in space group P4/mmm."]}, "run_times": {"this_property": ["r²SCAN single point with electric field gradients (4 atoms, 18,000 k-points, spin-polarised): 2.5 min on 16 vCPUs (Intel Xeon).", "r²SCAN single point with electric field gradients on a coarser k-mesh as a check (4 atoms, 6,615 k-points, spin-polarised): 2.1 min on 4 vCPUs (Intel Xeon).", "r²SCAN single point (4 atoms, 3,888 k-points, spin-polarised): 81 s on 4 vCPUs (AMD EPYC).", "Together these used 54 vCPU-minutes."]}}